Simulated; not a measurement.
{"formula": "KCu(CO3)F", "space_group": "Pmc2_1", "property": "band gap and magnetic moments under pressure", "method": {"name": "r²SCAN, from cells of slightly less and more volume with the shape and atoms relaxed, at 0 K", "program": "dft", "known_error": "In our tests of r²SCAN on nine mostly stiff crystals without moments, the gap's dE/d ln V was on average 1.0 eV from the measured one and its dE/dP 7 meV per GPa, though a soft crystal's error per GPa can be many times that, and those tests say nothing of a magnet's slopes."}, "notes": ["The remaining notes are on the crystal's structure and ground state.", "r²SCAN can choose the wrong magnetic order, or give one to a crystal that really has none."], "caution": "Some of these results are doubtful; see the notes after them.", "values": {"gap_slope_with_pressure_meV_per_GPa": -18.1, "gap_slope_with_log_volume_eV": 1.05, "least_direct_gap_slope_with_log_volume_eV": 0.74, "log_moment_slope_with_log_volume": -0.11, "hydrostatic_bulk_modulus_GPa": 58.1}, "structure": {"cell": {"a": 3.967, "b": 5.055, "c": 8.967}, "sites": [["K", "2a", 0, 0.2074, 0], ["Cu", "2b", 0.5, 0.2924, 0.3453], ["C", "2b", 0.5, 0.2836, 0.6636], ["O", "2b", 0.5, 0.1477, 0.5417], ["O", "2b", 0.5, 0.1679, 0.7884], ["O", "2b", 0.5, 0.4599, 0.1539], ["F", "2a", 0, 0.3115, 0.3503]], "relaxed_in": "r²SCAN", "starting_structure": "a measured one from the Crystallography Open Database"}, "ground_state": {"method": "r²SCAN", "program": "dft", "energy_above_hull_meV_per_atom": 0, "band_gap_eV": 1.16, "magnetic_order": "antiferromagnetic"}, "notes_on_the_results": {"notes": ["With 2% less and more volume (steps of 0.02 in ln V), and the shape and atoms relaxed, in the same magnetic order, the pressure changes by +1.26 and −1.06 GPa, which is a bulk modulus of 58.1 GPa. Each 1% of volume changes a by 0.21%, b by 0.56% and c by 0.23%.", "The r²SCAN gap changes by −22 meV when squeezed and by +20 meV when stretched, so dE/d ln V is 1.05 eV and dE/dP is −18.1 meV per GPa.", "The least direct gap changes by −15 meV when squeezed and by +15 meV when stretched, so its dE/d ln V is 0.74 eV and its dE/dP is −12.8 meV per GPa.", "The integral of the spin density's size, which is 0.13 μB per atom, changes by +0.20% when squeezed and by −0.24% when stretched, so d ln m/d ln V is −0.11.", "A slope of under 1 eV in the volume is within the method's error, so even its sign is unsure.", "The remaining notes are on the crystal's structure and ground state.", "Without a U, the gap in r²SCAN of a compound with moments on an open d shell can be several times too narrow."]}, "run_times": {"this_property": ["r²SCAN relaxation in a fixed cell, 8 runs (28 atoms, 120 k-points, spin-polarised): from 40 s (2 steps) to 74 s (6 steps) on 16 vCPUs (AMD EPYC), summing to 8.1 min.", "r²SCAN single point with band energies, 3 runs (28 atoms, 120 k-points, bands at 48 k-points, spin-polarised): 49 to 50 s each on 16 vCPUs (AMD EPYC), summing to 2.5 min.", "Together these used 2.8 vCPU-hours."]}}